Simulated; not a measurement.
{"formula": "CaIrO3", "space_group": "Cmcm", "property": "barrier to an atom's migration", "of": {"atom": "O", "mechanism": "vacancy", "path": "the easiest"}, "method": {"name": "r²SCAN in a supercell, on paths from nudged elastic bands in the learned potential PET-OMat", "program": "The DFT code, with UPET 0.3.1 and ASE 3.30 for the paths", "known_error": ""}, "notes": ["The barrier is the least energy, above the lowest form of one isolated vacancy, at which the hops that were found join into an endless path. The energy to make the vacancy, its binding to other defects, and zero-point motion are left out.", "The supercell has 100 atoms and repeats every 9.3 Å, with the crystal's lattice held. The vacancy is neutral, since the crystal comes out as a metal. If the real one has a gap, its vacancy may be charged, and have another barrier.", "The potential's own figures and the size corrections come from structures that the learned potential PET-OMat relaxed and DFT didn't. The potential was trained on PBE.", "Each energy has its own size correction, for the strain between the defect and its periodic copies, which the potential finds in a cell of 300 atoms.", "An element's sites are numbered in the order in which the structure lists them.", "The search follows a limited number of forms and hops, and can miss a lower path.", "Fixed settings of the search for hops, unless a run says otherwise: BFGS relaxes the defect's forms to 0.015 eV/Å or for 150 steps, whichever comes first. Each hop is first relaxed halfway along, in up to 5 of the roomiest ways past the atoms in between. Only hops that may bear on a barrier, and a few more, get a band, by one of those ways. Another way gets one only if its middle lies below that band's top, so a lower way can be missed. A band starts with 5 to 9 images between its ends, and has springs of 1 eV/Å² and the improved tangent. FIRE moves it to 0.3 eV/Å or for 25 steps, and then, with its top image climbing and looser limits for the others, to 0.04 eV/Å or for 80 steps. A band that passes a resting place is split there. A top image that hasn't settled is then moved on its own, by BFGS. A hop is given up if its ends relax to other places, if over 0.12 eV/Å is left on its top image, or if an atom jumps over 2.2 Å between images. In a larger cell BFGS relaxes each form and saddle to 0.01 eV/Å or for 110 steps, with a saddle kept from moving along its unstable mode, or along its band if none is found. It counts as lost there if its fastest atom's distance to one of its 4 nearest neighbours changes by over 0.3 Å. Any band still running 120 minutes into the search is stopped, and so is any relaxation at 180 minutes.", "Fixed settings of the denser bands in PET-OMat: up to 12 hops that still have no saddle, and may decide the easiest path or the barrier that was asked for, get such bands from two starts, and keep the lower. Those have 7 to 35 images between their ends, whatever number the run has set, and springs of 5 eV/Å². FIRE moves them whole for up to 250 steps, and only then do their top images climb, by BFGS. They are given up 220 minutes into the search, and in this potential the search's other two limits on time are 180 minutes longer than usual.", "Fixed settings of DFT's correction of a hop: it takes up to 10 quasi-Newton steps, which start from the potential's force constants and move no atom over 0.2 Å. They end once the next is predicted to change the energy by under 0.02 eV, or 0.06 after the last that is allowed, and that change is added. A saddle whose first forces reach 0.15 eV/Å (rms) is also tested by a step off it, if any step is left.", "The values leave out spin–orbit coupling.", "The remaining notes are on the crystal's structure and ground state.", "Without a U, r²SCAN can turn an insulating oxide or halide with moments into a metal.", "The magnetic orders were compared without spin–orbit coupling, which is strong on Ir, and can change which is lowest.", "r²SCAN can give a metal moments that are too large, or that the real one lacks, and can choose the wrong order."], "caution": "Some of these results are doubtful; see the notes after them.", "values": {"barrier_eV": 2.4, "path_crosses_the_crystal": "along a", "hops_calculated_in_DFT": [{"between": "O2 and O2", "length_Å": 3.0, "saddle_above_the_lowest_form_eV": 2.4}, {"between": "O2 and O2", "length_Å": 2.91, "direction": "along c", "saddle_above_the_lowest_form_eV": 2.47}, {"between": "O2 and O2", "length_Å": 2.56, "direction": "in the bc plane", "saddle_above_the_lowest_form_eV": 2.61}], "neighbours_of_the_moving_atom": {"at_the_limiting_saddle": "2 Ca at 2.21 Å and 2 Ir at 2.33 to 2.44 Å", "nearest_other_atom_there": "O at 2.59 Å", "nearest_Ca_there_had_they_not_moved": "1.99 Å", "nearest_Ca_when_it_is_on_its_lattice_site": "3 at 2.46 to 2.51 Å"}, "size_correction_in_the_barrier_eV": -0.01, "by_the_learned_potential_alone": {"barrier_eV": 2.2, "energies_along_the_limiting_hop_without_size_correction_eV": [0.0, 0.62, 1.68, 2.21, 1.73, 0.69, 0.02], "limiting_hop_bows_by_Å": 0.0}}, "structure": {"cell": {"a": 3.17, "b": 9.778, "c": 7.288}, "sites": [["Ca", "4c", 0, 0.2483, 0.25], ["Ir", "4a", 0, 0, 0], ["O", "4c", 0, 0.9217, 0.25], ["O", "8f", 0, 0.3745, 0.5506]], "relaxed_in": "r²SCAN", "starting_structure": "a measured one from the Crystallography Open Database"}, "ground_state": {"method": "r²SCAN", "program": "dft", "energy_above_hull_meV_per_atom": 0, "magnetic_order": "antiferromagnetic", "kind_of_order_is_decided_in_this_method": false}, "notes_on_the_results": {"notes": ["As the potential relaxes it, without DFT, the vacancy is lowest at O2. It is 0.33 eV higher at O1.", "The supercell's net moment is 0.3 μB with the vacancy at rest, and 1.6 at the saddle. Each was started from one pattern of spins, and other states of the spins or orbitals, which weren't searched, could shift the barrier.", "On the potential's vacancy and saddle, r²SCAN found forces of 0.14 eV/Å (rms). Relaxing them in r²SCAN moved atoms by up to 0.10 Å. That took 1 step for the vacancy and 2 steps for the saddle.", "Of 11 candidate hops, the potential has a finished band for 6. The search dropped 2 of the 11 beforehand, for lying over about 5 eV halfway or for sliding to another resting place. With no correction for the cell's size, it has the limiting hop's top at 2.21 eV. The lowest hops that this calculation left to the potential are one from O2 to O1, of 2.74 Å, with its top at 2.58 eV; one from O2 to O1, of 2.93 Å, at 2.59 eV; one from O2 to O2, of 3.17 Å along a, at 2.69 eV. Those with no finished band include one from O2 to O1, of 3.24 Å in the bc plane, whose roughly relaxed middle lies at 3.44 eV.", "By the potential alone, on structures that it relaxed and with its size corrections, joining hops into one network in the ab plane takes no more than its own easiest path.", "Joining hops into one network in all three directions takes 2.61 eV, by a calculation that rests partly on structures which only the potential relaxed.", "To the potential this lattice is squeezed, with a mean pressure of 5.3 GPa, which can shift its own values. PET-OMat takes no spins as input, and learned mostly from parallel ones.", "In the supercell the potential has 2.21 eV for the saddle that limits its own easiest path, and on the same structures, with no atom moved, a second potential, MACE-MPA-0, has 1.93 eV.", "The remaining notes are on the crystal's structure and ground state.", "Learned potentials relaxed some other structures of this formula and put them higher, and DFT didn't calculate them, so one may still be lower.", "The magnetic order is undecided, since the lowest states are too close to rank with confidence.", "Spin–orbit coupling takes the ground state's density of states at the Fermi level from 0.24 to 0.34 per eV per atom."]}, "run_times": {"this_property": ["The learned potential PET-OMat, relaxations and nudged elastic bands for a vacancy's hops, then single points of the smaller cell in MACE-MPA-0 (99 atoms, at least 6 paths, minima and saddles relaxed again with 299 atoms): 3.1 min on 16 vCPUs (Intel Xeon).", "The learned potential PET-OMat, finite-difference Hessian to precondition DFT's steps, 4 runs (99 atoms): 70 to 85 s each on 4 vCPUs (AMD EPYC), summing to 5.2 min.", "r²SCAN single point, 2 runs (99 atoms, 48 k-points, spin-polarised): 4.6 to 8.0 min each on 16 vCPUs (AMD EPYC).", "r²SCAN single point, 11 runs (99 atoms, 48 k-points, spin-polarised): 2.9 to 9.6 min each on 16 vCPUs (AMD EPYC), summing to 51 min.", "Together these used 18 vCPU-hours."]}}